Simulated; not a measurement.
{"formula": "Sr2SnO4", "space_group": "Cmce", "property": "vacancy", "of": {"defect": "Sr vacancy", "charge": 0}, "method": {"name": "r²SCAN supercell, relaxed in a fixed cell", "program": "dft", "known_error": "In 25 pure metals the vacancy's energy was 0.3 eV from the measured one on average and up to 1.1 eV off, and five vacancies other than O's in compounds with a gap were 0.2 to 1.1 eV too low; no alloy or metallic compound was checked, and of magnetic compounds only two oxides, whose O vacancies were 0.3 and 0.9 eV too high."}, "notes": ["It is in a supercell of 84 atoms that repeats every 11.6 Å.", "In the compound the chemical potential of Sr is at most its element's, and wherever it is lower, the vacancy costs less by as much.", "Only the neutral defect was calculated, though in a crystal with a gap a charged one may cost less.", "The values leave out spin–orbit coupling.", "The remaining notes are on the crystal's structure and ground state.", "The gap in r²SCAN is typically 20 to 30% too narrow, by our tests."], "caution": "Some of these results are doubtful; see the notes after them.", "structure": {"cell": {"a": 5.719, "b": 12.534, "c": 5.806}, "sites": [["Sr", "8f", 0, 0.1469, 0.4873], ["Sn", "4a", 0, 0, 0], ["O", "8e", 0.25, 0.4834, 0.25], ["O", "8f", 0, 0.1628, 0.0466]], "relaxed_in": "r²SCAN", "starting_structure": "a calculated one from the Materials Project"}, "values": {"formation_energy_with_its_atom_put_in_its_element_eV": 9.33, "the_same_with_no_atom_moved_eV": 10.32, "element_as": "fcc Sr (space group Fm-3m, ferromagnetic in r²SCAN, unlike the real metal; the moments lower that metal by about 8 meV per Sr atom)", "change_of_net_moment_muB": 2.0}, "ground_state": {"method": "r²SCAN", "program": "dft", "energy_above_hull_meV_per_atom": 0, "magnetic_order": "none"}, "notes_on_the_results": {"notes": ["Relaxing moves the nearest atoms: 8 O by 0.07 to 0.28 Å outwards.", "The crystal's gap in r²SCAN is 3.67 eV, and the vacancy leaves 1.0 empty states in it, about 0.4 eV above the valence band, and 1.0 holes in the valence band or near it.", "Many real oxides, nitrides and halides trap a hole on one or two anions beside a cation's vacancy, and a functional without exact exchange tends to spread it. So such a vacancy's empty levels may lie much deeper in the gap, and nothing here shows that it is a shallow acceptor.", "A learned potential (PET-OMat) gave DFT its first guess, and found no other low minimum by pushing the atoms around this vacancy. Four further starting structures for DFT had a new bond between two of the vacancy's anions. Those gave no clearly lower form. Also relaxed: the same site from a starting structure with bonded anions, 0.17 eV higher (its largest move is O's 1.03 Å and its shortest new contact is O–O at 1.54 Å); the same site from a starting structure with bonded anions, 0.59 eV higher (its largest move is O's 1.31 Å and its shortest new contact is O–O at 1.54 Å); the same site from a starting structure with bonded anions, 1.06 eV higher (its largest move is O's 0.77 Å and its shortest new contact is O–O at 1.57 Å)."]}, "run_times": {"this_property": ["The learned potential PET-OMat, relaxations of a supercell with a vacancy (83 atoms, 1 defect position): 85 s on 16 vCPUs (Intel Xeon).", "r²SCAN relaxation in a fixed cell, 8 runs (8 k-points): from 41 s (84 atoms, 5 steps) to 3.3 min (83 atoms, spin-polarised, 11 steps) on 16 vCPUs (AMD EPYC), summing to 13 min.", "r²SCAN single point, 13 runs (83 atoms, spin-polarised): from 39 s (8 k-points) to 1.7 min (16 k-points) on 16 vCPUs (AMD EPYC), summing to 13 min.", "r²SCAN single point, 2 runs (14 atoms): 9 s (48 k-points) and 14 s (96 k-points) on 4 vCPUs (Intel Xeon Platinum 8259CL).", "Together these used 7.1 vCPU-hours.", "Its runs, timed or not, include those on the perfect crystal, but not any shared ones behind its element's energy."]}}